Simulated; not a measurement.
{"formula": "MgNiRh2N", "space_group": "P4/mmm", "property": "electric field gradients and quadrupole couplings", "method": {"name": "r²SCAN", "program": "our DFT code", "known_error": "In our tests on 74 crystals, none a known magnet or with a U, 83 quadrupole couplings lay typically 10% from the measured ones, but small ones can be far off, and in four salts with nearly degenerate d orbitals Fe's Mössbauer splittings were mostly 1.6 to 3 times too large."}, "notes": ["The gradients are for atoms at rest. Vzz is the tensor's principal value of largest size. A coupling is the size of eQVzz/h, for the isotope's tabulated quadrupole moment Q (Stone, IAEA, INDC(NDS)-0833, 2021).", "The gradient at Ni is less sure than the known error says. In our repeats of gradients over 0.3 × 10²¹ V/m² that passed our other checks, our DFT code's and VASP's sizes differed by over a quarter at 17 of 48 sites of Ni and 12 of 44 of Ir, against 4% of all others.", "The gradients are those of the magnetic state, whose order, uneven filling of the orbitals or slight distortion can give a site a gradient or an asymmetry that the structure's symmetry forbids. Where it makes a site's atoms differ, the largest is given. An NQR line leaves out the hyperfine field of that order, which would split it."], "caution": "Some of these results are doubtful; see the notes after them.", "structure": {"cell": {"a": 4.077, "c": 3.711}, "sites": [["Mg", "1a", 0, 0, 0], ["Ni", "1c", 0.5, 0.5, 0], ["Rh", "2e", 0, 0.5, 0.5], ["N", "1d", 0.5, 0.5, 0.5]], "relaxed_in": "r²SCAN", "starting_structure": "a calculated one from the Alexandria database"}, "values": {"sites": {"Mg": {"Vzz_1e21_V_per_m2": -0.66, "asymmetry": 0.0, "isotope": "25Mg", "quadrupole_coupling_size_MHz": 3.15, "highest_NQR_line_MHz": 0.946}, "Ni": {"Vzz_1e21_V_per_m2": 6.99, "asymmetry": 0.0, "isotope": "61Ni", "quadrupole_coupling_size_MHz": 27.4, "highest_NQR_line_MHz": 13.7}, "Rh": {"Vzz_1e21_V_per_m2": 5.84, "asymmetry": 0.81}, "N": {"Vzz_1e21_V_per_m2": -1.31, "asymmetry": 0.0, "Vzz_axis": "along c (towards a neighbouring Ni)", "isotope": "14N", "quadrupole_coupling_size_MHz": 0.647, "highest_NQR_line_MHz": 0.485}}}, "ground_state": {"method": "r²SCAN", "program": "our DFT code", "energy_above_hull_meV_per_atom": 99, "magnetic_order": "ferromagnetic", "kind_of_order_is_decided_in_this_method": false}, "notes_on_the_results": {"notes": ["By Löwdin's projections, N's p orbital along the axis of Vzz holds 1.43 electrons, and the two across it 1.38 each on average. These counts move charge from anions to cations, so they compare only between sites with like neighbours, and to about 0.03 electron. In our tests an imbalance of under 0.2 electron followed the gradient poorly.", "At Mg, Ni and Rh, a coarser mesh of k-points may change the gradient by up to a quarter, or by 0.04 × 10²¹ V/m² where it is small.", "Where the asymmetry is near 1, Vzz's sign and axis say little.", "The remaining notes are on the crystal's structure and ground state.", "The magnetic order is undecided, since the lowest states are too close to rank with confidence. DFT often gives a metal weak moments that the real one lacks, so this one's may not be real."]}, "run_times": {"this_property": ["Our DFT code, r²SCAN single point with electric field gradients (5 atoms, 6,000 k-points, spin-polarised): 46 s on 16 vCPUs (AMD EPYC).", "Our DFT code, r²SCAN single point with electric field gradients (5 atoms, 2,904 k-points, spin-polarised): 89 s on 4 vCPUs (Intel Xeon).", "Our DFT code, r²SCAN single point (5 atoms, 1,296 k-points, spin-polarised): 57 s on 4 vCPUs (AMD EPYC).", "Together these used 22 vCPU-minutes."]}}